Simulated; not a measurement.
{"formula": "La2RuP", "space_group": "Amm2", "property": "Bader charges", "method": {"name": "r²SCAN, with Bader's analysis of the density", "program": "our DFT code", "known_error": "In our tests on over 100 crystals, our DFT code's and VASP's mean charges of an element differed by 0.01 e in the median, and by about 0.3 e at most, in perchlorates, where our DFT code's match a calculation with all the electrons."}, "notes": ["Sites are numbered by element in the order of the structure's list, and are given only where an element's atoms differ by 0.05 e or more.", "A Bader charge is not an oxidation state: in a salt it's usually smaller, and in an alloy it also counts how the atoms share the space.", "Our own script averages the atoms' charges, and gives any maximum of the density on a bond between two like atoms of a non-metal or metalloid to those atoms.", "Electrons between the atoms, as in an electride, count as an atom's unless the density has a maximum there."], "values": {"mean_charges_e": {"La": 1.28, "Ru": -1.15, "P": -1.42}, "charges_of_unlike_sites_e": {"La1": 1.33, "La2": 1.24}, "mean_basin_volumes_Å3": {"La": 23.4, "Ru": 25.1, "P": 24.2}}, "structure": {"cell": {"a": 4.186, "b": 4.235, "c": 10.844}, "sites": [["La", "2a", 0, 0, 0], ["La", "2b", 0.5, 0, 0.2736], ["Ru", "2a", 0, 0, 0.7022], ["P", "2b", 0.5, 0, 0.5718]], "relaxed_in": "r²SCAN", "starting_structure": "a calculated one from the Alexandria database"}, "ground_state": {"method": "r²SCAN", "program": "our DFT code", "energy_above_hull_meV_per_atom": 118, "magnetic_order": "none"}, "run_times": {"this_property": ["Our DFT code, r²SCAN single point with Bader charges (4 atoms, 2,160 k-points): 45 s on 4 vCPUs (AMD EPYC)."]}}